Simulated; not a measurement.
{"formula": "Ca2Nb2O7", "space_group": "Fd-3m", "property": "effective masses", "method": {"name": "r²SCAN without spin–orbit coupling or phonons, as the bare bands' conductivity masses, averaged over each edge's carriers at 300 K", "program": "The DFT code and BoltzTraP2 26.3.1", "known_error": "In our tests against HSE06 with spin–orbit coupling, r²SCAN's mean masses were 8% off for the electrons of 12 semiconductors and 13% off for the holes of nine, which were mostly too light."}, "notes": ["The distance to the next band is the least at one k-point, among the states within 0.1 eV of the edge.", "The remaining notes are on the crystal's structure and ground state.", "A real form can lie above another if it is made at high pressure or temperature. DFT can also misrank two forms, as r²SCAN puts rutile above anatase, and hcp Co above bcc.", "The gap in r²SCAN is typically 20 to 30% too narrow, by our tests."], "structure": {"origin_choice": 2, "cell": {"a": 10.435}, "sites": [["Ca", "16c", 0, 0, 0], ["Nb", "16d", 0.5, 0.5, 0.5], ["O", "8a", 0.125, 0.125, 0.125], ["O", "48f", 0.4325, 0.125, 0.125]], "relaxed_in": "r²SCAN", "starting_structure": "a calculated one from the Materials Project"}, "values": {"electron_mass_mₑ": 0.79, "electron_density_of_states_mass_mₑ": 1.2, "effective_density_of_conduction_states_at_300_K_per_cm3": 3.1e+19, "conduction_bottom_at": "Γ", "distance_to_the_next_conduction_band_eV": 0.0, "hole_mass_mₑ": 2.8, "hole_density_of_states_mass_mₑ": 5.1, "effective_density_of_valence_states_at_300_K_per_cm3": 2.9e+20, "valence_top_at": "Γ", "distance_to_the_next_valence_band_eV": 0.0}, "ground_state": {"method": "r²SCAN", "program": "dft", "energy_above_hull_meV_per_atom": 39, "magnetic_order": "none"}, "notes_on_the_results": {"notes": ["Two bands meet at the conduction bottom.", "Three bands meet at the valence top.", "The remaining notes are on the crystal's structure and ground state.", "The crystal lies 39 meV per atom above another structure of this formula, in space group Pna2_1."]}, "run_times": {"this_property": ["r²SCAN single point with band energies, 2 runs (22 atoms, 3×3×3 k-mesh): 9 s (bands at 16 k-points) and 10 s (bands at 29 k-points) on 4 vCPUs (Intel Xeon).", "r²SCAN single point with band energies, 3 runs (22 atoms, 3×3×3 k-mesh): from 6 s (bands at 71 k-points) to 33 s (bands at 320 k-points) on 16 vCPUs, summing to 70 s.", "BoltzTraP2, band interpolation and Boltzmann transport (22 atoms, 8 bands, 96 irreducible k-points): 6 s on 4 vCPUs (Intel Xeon).", "Together these used 20 vCPU-minutes."]}}